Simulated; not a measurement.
{"formula": "RbTlSiTe2S", "space_group": "C2/m", "property": "relaxed structure and formation energy", "method": {"name": "r²SCAN+rVV10", "program": "our DFT code"}, "notes": ["A learned potential took the relaxation's first steps, and DFT finished it. No distortion of lower symmetry was looked for, except any that an order of spins or orbitals brings, so the crystal may be unstable against one.", "The values with spin–orbit coupling rest on a further run, with no atom moved. All the others leave it out. In our tests on six compounds, our DFT code and VASP differed by 0.01 eV per atom on average in the coupling's effect on the formation energy.", "The hull is built from a list of measured and predicted phases of these elements, in the same method. Most of those were relaxed by a learned potential and then loosely by DFT, which in a few left the potential's cell as it was.", "Without spin–orbit coupling, which lowers free atoms of Tl, Pb, Bi and Po, the cohesive energy is too high.", "A label such as Te1 counts that element's sites, in the structure's order.", "Our list of phases has no other structure of this formula, so none was compared.", "The gap in r²SCAN+rVV10 is typically 20 to 30% too narrow, by our tests.", "With spin–orbit coupling a gap in r²SCAN+rVV10 is usually too narrow, so it needn't be nearer the real one than the gap without."], "values": {"formation_energy_eV_per_atom": -0.71, "energy_above_hull_meV_per_atom": 8, "cohesive_energy_eV_per_atom": 3.39, "band_gap_eV": 1.86, "gap_is_direct": false, "least_direct_gap_eV": 1.93, "density_g_per_cm3": 4.94, "volume_Å3_per_atom": 33.91, "magnetic_order": "none", "formation_energy_with_spin_orbit_eV_per_atom": -0.687, "band_gap_with_spin_orbit_eV": 1.75, "least_direct_gap_with_spin_orbit_eV": 1.79, "dimensions_of_bonding": 3, "is_polar": false, "nearest_neighbours_Å": {"Si–S": 2.19, "Si–Te": 2.46, "Tl–Te": 3.18, "Rb–S": 3.5}, "neighbours": {"Rb": "2 S at 3.50 Å, 5 Te at 3.65 to 3.80 Å and 1 Tl at 4.01 Å", "Tl": "5 Te at 3.18 to 3.56 Å, 1 Si at 3.87 Å and 1 Rb at 4.01 Å", "Si": "2 S at 2.19 Å (96° apart) and 2 Te at 2.46 and 2.48 Å [SiS₂Te₂ tetrahedron, angles 96 to 114°]", "Te1": "1 Si at 2.46 Å, 3 Tl (1 at 3.34 and 2 at 3.56 Å) and 2 Rb at 3.72 and 3.80 Å", "Te2": "1 Si at 2.48 Å, 2 Tl at 3.18 and 3.52 Å and 3 Rb (2 at 3.65 and 1 at 3.71 Å)", "S": "2 Si at 2.19 Å (84° apart) and 2 Rb at 3.50 Å"}, "shortest_distances_of_other_pairs_Å": {"Si–Si": 2.94, "Tl–S": 3.79}, "lowest_mixture_of_other_formulas": [{"formula": "Tl3SiTe3", "space_group": "P-1", "share_of_atoms": 0.389, "formation_energy_eV_per_atom": -0.309, "structure_is_from": "the Materials Project"}, {"formula": "Rb2Si2S5", "space_group": "C2/c", "share_of_atoms": 0.3, "formation_energy_eV_per_atom": -1.181, "structure_is_by_analogy": true}, {"formula": "Rb2SiTe4", "space_group": "P2_1/c", "share_of_atoms": 0.233, "formation_energy_eV_per_atom": -0.715, "structure_is_by_analogy": true}, {"formula": "Rb3SiTe3", "space_group": "C2/m", "share_of_atoms": 0.078, "formation_energy_eV_per_atom": -0.982, "structure_is_by_analogy": true}], "energy_above_that_mixture_meV_per_atom": 8}, "structure": {"cell": {"a": 13.946, "b": 7.069, "c": 10.349, "beta": 127.09}, "sites": [["Rb", "4i", 0.2428, 0, 0.8511], ["Tl", "4i", 0.3901, 0, 0.617], ["Si", "4i", 0.1041, 0, 0.1724], ["Te", "4i", 0.0909, 0, 0.399], ["Te", "4i", 0.3127, 0, 0.2584], ["S", "4g", 0, 0.2293, 0]], "relaxed_in": "r²SCAN+rVV10", "before_relaxation": {"source": "a calculated one from the Open Quantum Materials Database", "space_group": "C2/m", "cell": {"a": 14.343, "b": 7.237, "c": 10.719, "beta": 127.33}, "sites": [["Rb", "4i", 0.2377, 0, 0.8468], ["Tl", "4i", 0.3881, 0, 0.6007], ["Si", "4i", 0.1031, 0, 0.1672], ["Te", "4i", 0.0947, 0, 0.3925], ["Te", "4i", 0.3072, 0, 0.2471], ["S", "4g", 0, 0.2258, 0]]}}, "notes_on_the_results": {"notes": ["Through its 5 Te, Tl shares edges with 3 Tl and 1 Si, and corners with 2 Tl (Tl–Te–Tl 167°) and 3 Si. Through its 2 Te and 2 S, Si shares edges with 1 Tl and 1 Si, and corners with 3 Tl. That count leaves out Rb.", "The formation energy is relative to bcc Rb, hcp Tl, diamond Si, trigonal Te and orthorhombic S₈.", "No moments survive from a start with parallel spins.", "The band gap is indirect, from a point near k = (0.03, 0.54, −0.34) to a point near k = (1, 0.25, 0). The least direct gap lies at a point near k = (0, 0.59, 0). Here k is in the reciprocal axes of the conventional cell."], "on_the_method": {"known_error": "On compounds with a large volume per atom in our tests, it missed measured formation enthalpies by 0.06 eV per atom and volumes by 1.7% on average. Its competing phases and elements may have used any of our builds. Put on one zero, their energies agreed within 0.13 meV per atom in nine of ten, but about one magnetic run in fifty ended in another state."}}, "run_times": {"relaxation_and_ground_state": ["The learned potential PET-MAD, first guess at the structure, which DFT may not use (12 atoms): 13 s on 4 vCPUs (AMD EPYC).", "Our DFT code, r²SCAN+rVV10 single point, 2 runs (12 atoms): 9 s (18 k-points) and 18 s (24 k-points, spin-polarised) on 4 vCPUs (Intel Xeon).", "Our DFT code, r²SCAN+rVV10 single point (12 atoms, 108 k-points): 9 s on 16 vCPUs (Intel Xeon).", "Our DFT code, r²SCAN+rVV10 relaxation (12 atoms, 24 k-points, 8 steps): 16 s on 16 vCPUs (Intel Xeon).", "Our DFT code, r²SCAN+rVV10 single point with band energies, 3 runs (12 atoms, 30 k-points): from 5 s (bands at 44 k-points) to 15 s (bands at 60 k-points) on 16 vCPUs, summing to 29 s.", "Our DFT code, r²SCAN+rVV10+SOC single point with band energies, 2 runs (12 atoms, 18 k-points): 6 s (bands at 13 k-points) and 7 s (with a search for the band edges over many further k-points) on 16 vCPUs (AMD EPYC).", "Together these used 21 vCPU-minutes."]}}